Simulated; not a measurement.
{"formula": "CoGeRuO6", "space_group": "P-31c", "property": "electric field gradients and quadrupole couplings", "method": {"name": "r²SCAN+U (U = 2.3 eV on Co)", "program": "dft", "known_error": "In our tests on 74 crystals, none a known magnet or with a U, 83 quadrupole couplings lay typically 10% from the measured ones, but small ones can be far off, and in four salts with nearly degenerate d orbitals Fe's Mössbauer splittings were mostly 1.6 to 3 times too large."}, "notes": ["The gradients are for atoms at rest. Vzz is the tensor's principal value of largest size. A coupling is the size of eQVzz/h, for the isotope's tabulated quadrupole moment Q (Stone, IAEA, INDC(NDS)-0833, 2021).", "The gradients are those of the magnetic state, whose order, uneven filling of the orbitals or slight distortion can give a site a gradient or an asymmetry that the structure's symmetry forbids. Where it makes a site's atoms differ, the largest is given. An NQR line leaves out the hyperfine field of that order, which would split it.", "The remaining notes are on the crystal's structure and ground state.", "r²SCAN+U can choose the wrong magnetic order, or give one to a crystal that really has none."], "caution": "Some of these results are doubtful; see the notes after them.", "values": {"sites": {"Co": {"Vzz_1e21_V_per_m2": 9.38, "asymmetry": 0.0, "Vzz_axis": "along c", "isotope": "59Co", "quadrupole_coupling_size_MHz": 95.3, "highest_NQR_line_MHz": 20.4}, "Ge": {"Vzz_1e21_V_per_m2": 1.34, "asymmetry": 0.0, "isotope": "73Ge", "quadrupole_coupling_size_MHz": 6.34, "highest_NQR_line_MHz": 1.06}, "Ru": {"Vzz_1e21_V_per_m2": 5.15, "asymmetry": 0.0, "isotope": "101Ru", "quadrupole_coupling_size_MHz": 57.3, "highest_NQR_line_MHz": 17.2}, "O": {"Vzz_1e21_V_per_m2": -4.7, "asymmetry": 0.28, "isotope": "17O", "quadrupole_coupling_size_MHz": 2.91, "highest_NQR_line_MHz": 0.861}}}, "structure": {"cell": {"a": 4.956, "c": 8.634}, "sites": [["Co", "2b", 0, 0, 0], ["Ge", "2c", "1/3", "2/3", 0.25], ["Ru", "2d", "2/3", "1/3", 0.25], ["O", "12i", 0.0054, 0.3557, 0.1315]], "relaxed_in": "r²SCAN+U (U = 2.3 eV on Co)", "starting_structure": "a calculated one from the Alexandria database"}, "ground_state": {"method": "r²SCAN+U", "program": "dft", "energy_above_hull_meV_per_atom": 99, "magnetic_order": "ferrimagnetic"}, "notes_on_the_results": {"notes": ["By Löwdin's projections, Co's d orbitals hold 7.12 electrons, and dxy + dx²−y² − (dxz + dyz)/2 − dz² is +0.32, with z along the axis of Vzz. These counts move charge from anions to cations, so they compare only between sites with like neighbours, and to about 0.03 electron. A positive imbalance makes Vzz more positive, but uneven p orbitals, which aren't counted, often outweigh it.", "At Ge, Ru and O, a coarser mesh of k-points may change the gradient by up to a quarter, or by 0.04 × 10²¹ V/m² where it is small.", "The remaining notes are on the crystal's structure and ground state.", "The Co and Ru ions lie on a symmetry axis and, by a rough count from the net moment, may have their d level partly filled, and no run started from a Jahn–Teller distortion that alternates from ion to ion. So r²SCAN+U could have missed a gap that needs such a distortion, or an order of the orbitals or charges.", "The electrons with a U may settle in several states, and this is the lowest that a search found in this cell.", "The crystal comes out as a metal with its U, which suits insulators: a U favours moments, and an order of charges or orbitals that would open a gap can be missed.", "The ground state leaves out spin–orbit coupling, which is strong on Ru, and can change or remove the moments, and with them the order and any gap."]}, "run_times": {"this_property": ["r²SCAN+U single point with electric field gradients, 2 runs (18 atoms, spin-polarised): 25 s (600 k-points) and 58 s (1,296 k-points) on 16 vCPUs (AMD EPYC).", "r²SCAN+U single point (18 atoms, 600 k-points, spin-polarised): 64 s on 16 vCPUs (AMD EPYC).", "Together these used 39 vCPU-minutes."]}}